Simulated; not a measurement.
{"formula": "La6Te3SeS2", "space_group": "C2/m", "property": "Bader charges", "method": {"name": "r²SCAN+rVV10, with Bader's analysis of the density", "program": "our DFT code", "known_error": "In our tests on over 100 crystals, our DFT code's and VASP's mean charges of an element differed by 0.01 e in the median, and by about 0.3 e at most, in perchlorates, where our DFT code's match a calculation with all the electrons."}, "notes": ["A Bader charge is not an oxidation state: in a salt it's usually smaller, and in an alloy it also counts how the atoms share the space.", "Our own script averages the atoms' charges, and gives any maximum of the density on a bond between two like atoms of a non-metal or metalloid to those atoms.", "Electrons between the atoms, as in an electride, count as an atom's unless the density has a maximum there.", "The values leave out spin–orbit coupling."], "values": {"mean_charges_e": {"La": 1.5, "Te": -1.37, "Se": -1.56, "S": -1.66}, "mean_basin_volumes_Å3": {"La": 24.0, "Te": 41.5, "Se": 32.1, "S": 28.8}}, "structure": {"cell": {"a": 7.536, "b": 13.052, "c": 7.701, "beta": 109.03}, "sites": [["La", "4i", 0.2294, 0, 0.7126], ["La", "8j", 0.2424, 0.3292, 0.715], ["Te", "2a", 0, 0, 0], ["Te", "4g", 0, 0.3363, 0], ["Se", "2d", 0, 0.5, 0.5], ["S", "4h", 0, 0.1671, 0.5]], "relaxed_in": "r²SCAN+rVV10", "starting_structure": "a calculated one from the Alexandria database"}, "ground_state": {"method": "r²SCAN+rVV10", "program": "our DFT code", "energy_above_hull_meV_per_atom": 3, "magnetic_order": "none"}, "run_times": {"this_property": ["Our DFT code, r²SCAN+rVV10 single point with Bader charges (12 atoms, 256 k-points): 28 s on 16 vCPUs (AMD EPYC)."]}}